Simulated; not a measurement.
{"step": "AlH2(acac)* → AlH(acac)* + H*", "abbreviations": {"acac": "acetylacetonate, C5H7O2"}, "face": "Ru(0001)", "about": "Part of a network of reactions for the thermal atomic layer deposition of Ru on itself. The slab was cut from the crystal at rev-vdW-DF2's lattice (a = 2.711, c = 4.276 Å), and is 6.4 Å thick, with its lowest 50% of atoms held. In rev-vdW-DF2's tests of this slab with Cl, CO and an adatom, a finer k-mesh than the energies' moved an energy of adsorption by up to 0.01 eV (0.5%), a wider cell (where the site was the same) by 0.01 eV (0.6%), and more held layers by 0.07 eV (3.3%), where the percentages are of those energies' mean size.", "method": "Plane-wave PAW DFT in our DFT code. rev-vdW-DF2 made the structures and vibrations, from starts that learned potentials proposed, and r²SCAN+rVV10, optB88-vdW and RPBE are single points on those structures. optB88-vdW is close kin to rev-vdW-DF2, so their agreement shows little, and RPBE has no dispersion, so it binds large fragments too weakly. A star marks what is adsorbed. Each fragment is alone in its cell on a clean face, where a film that grows is crowded and rough. Energies are electronic, with no zero-point energy unless they say so. The slab is Ru64, with its lowest 32 atoms held, in a cell of 1.02 nm² by 27.5 Å, with a dipole correction. Its k-mesh is 2×2 shifted for structures and 3×3 shifted for energies, which are extrapolated from a Gaussian smearing of 0.2 eV. Each energy had a search for lower electronic states. rev-vdW-DF2's also tested for a magnet, and the other methods have spin only where it found one. Wavenumbers are with the slab held still, so by the reduced mass the stretch of a bond to one of its atoms is too low, by up to about half where that atom is much the lighter. Reactants and products are each at their lowest found, and apart, from runs that aren't among those timed here. Free molecules and solids were relaxed in rev-vdW-DF2 too, in cells and meshes of their own, and each method has one cutoff for them and the slab. Atoms count as bonded within 1.22 times the sum of their covalent radii plus 0.1 Å, and hollows of different stacking aren't told apart.", "search": "The learned potential PET-MAD began 18 scans and 40 guesses with the bonds half made, and refined the lowest, which it also tried at 24 other places. Another learned potential climbed from 32 copies of the lowest tops. DFT tried 2 of the lowest paths, and a lower one may exist. Moves between sites and conformers are taken to be faster than the step. One calculator jumped between all these structures, which is the likely cause of any warning on its trajectory's energy.", "known_errors": ["Against 15 barriers of small molecules on Ru, Rh, Ir and NiAl, derived from measurements (three are those of functionals that match molecular beams, one of them RPBE), the mean absolute error was 0.41 eV (46% of the mean size) in rev-vdW-DF2, 0.50 (55%) in r²SCAN+rVV10, 0.35 (39%) in optB88-vdW and 0.16 (18%) in RPBE. On average rev-vdW-DF2 put the 7 from the gas 0.56 eV (77%) too low, the 5 splittings on the surface 0.29 eV (31%) too low and the 3 recombinations 0.28 eV (22%) too high. In rev-vdW-DF2, 29 differences between them of over 0.2 eV (0.87 on average) were 58% off, and 86% had the right sign. So rev-vdW-DF2 missed our pass mark (0.2 eV and 25%, with differences under 50% off and 85% right in sign). RPBE met it. Trends between faces are barely tested. No measured case had a halogen, a precursor or a large ligand, or was on Mo or a silicide.", "In all 26 whole reactions that were checked against tabulated enthalpies (of metal halides, carbonyls and RuO₄), all four methods put the way from the gaseous precursor to the film too far uphill, by a mean 1.6 to 1.9 eV a molecule (47% to 57% of the mean size). Their spread doesn't show this error, and how it's shared among the steps is unknown.", "A random 162 steps were searched again on PET-MAD alone, about three times as hard and from another seed. In rev-vdW-DF2 its top was over 0.1 eV lower (about 14% of a typical barrier) in 24, and that much higher in 11. Only 10 of the lower ones were converged saddles that lead to the products, and those were at most 0.5 eV lower.", "As a test of the program alone, VASP made r²SCAN+rVV10 single points on the same structures for 1099 steps of smaller fragments without spin. Its barriers differed from our DFT code's by a mean 0.004 eV (0.6% of their mean size), and by at most 0.03."], "outcome": "The top is a saddle that was converged on DFT's forces, with a negative curvature along its mode. DFT relaxations from its two sides gave the structures before and after it. Those could stop at 0.05 eV/Å, so either may be a shelf and no true minimum.", "top_above_the_reactants_eV": {"rev-vdW-DF2": 0.06, "r²SCAN+rVV10": 0.07, "optB88-vdW": 0.08, "RPBE": 0.08, "range": "0.02 eV, of values near zero (0.02 eV without RPBE)"}, "top_above_the_free_molecule_eV": {"rev-vdW-DF2": -3.39, "r²SCAN+rVV10": -3.96, "optB88-vdW": -3.26, "RPBE": -2.09, "range": "1.87 eV, 59% of their mean size (0.70 eV without RPBE)", "signs": "agree"}, "reaction_energy_eV": {"rev-vdW-DF2": -0.02, "r²SCAN+rVV10": 0.02, "optB88-vdW": 0.01, "RPBE": -0.01, "range": "0.04 eV, of values near zero (0.04 eV without RPBE)", "signs": "too near zero to tell"}, "rates": {"about": "By transition-state theory, at kT/h over the highest in free energy of the top and the two sides, with no tunnelling, diffusion or count of equivalent paths. Where two fragments meet, a constant is per site, and is to be multiplied by both coverages. The adsorbate's atoms vibrate harmonically on a rigid slab, with imaginary modes and those under 50 cm⁻¹ raised to that, which understates the entropy of what is loosely bound.", "°C": [200, 300, 400], "forward": {"rev-vdW-DF2_zero_point_change_to_the_top_eV": -0.06, "rev-vdW-DF2_prefactor_over_the_top_at_300_°C_per_s": "1.2e+13", "log10_rate_constant_per_s": {"rev-vdW-DF2": [13.0, 13.1, 13.1], "r²SCAN+rVV10": [12.8, 12.9, 13.0], "optB88-vdW": [12.8, 12.9, 13.0], "RPBE": [12.8, 12.9, 13.0], "range": [0.2, 0.2, 0.1], "range_without_RPBE": [0.2, 0.2, 0.1]}}, "backward": {"rev-vdW-DF2_zero_point_change_to_the_top_eV": -0.04, "rev-vdW-DF2_prefactor_over_the_top_at_300_°C_per_s": "1.4e+13", "log10_rate_constant_per_s": {"rev-vdW-DF2": [12.8, 12.9, 13.0], "r²SCAN+rVV10": [13.0, 13.1, 13.1], "optB88-vdW": [12.9, 13.0, 13.1], "RPBE": [12.6, 12.8, 12.9], "range": [0.4, 0.3, 0.2], "range_without_RPBE": [0.2, 0.2, 0.1]}}, "from_the_gas": {"about": "Of an ideal gas that is trapped at every collision, and then either leaves or takes this step, on 15 sites a nm².", "collisions_per_site_and_s_at_10_Pa": [7100.0, 6500.0, 6000.0], "log10_chance_per_collision": {"rev-vdW-DF2": [0.0, 0.0, 0.0], "r²SCAN+rVV10": [0.0, 0.0, 0.0], "optB88-vdW": [0.0, 0.0, 0.0], "RPBE": [0.0, 0.0, 0.0], "range": [0.0, 0.0, 0.0], "range_without_RPBE": [0.0, 0.0, 0.0]}}}, "in_rev-vdW-DF2": {"apart": {"AlH2(acac)*": "Al to 3 Ru; O to 1 Ru; H to 1 Ru (×2)", "AlH(acac)*": "Al to 3 Ru; O to 1 Ru; H to 1 Ru", "H*": "H to 3 Ru"}, "along_the_path": {"before": {"eV_against_the_top_on_the_structures_mesh": -0.06, "parting_Al1–H17_Å": 1.89, "bonded": "Al to 3 Ru; O to 1 Ru; H to 1 Ru (×2)"}, "top": {"eV_against_the_top_on_the_structures_mesh": 0.0, "parting_Al1–H17_Å": 2.29, "bonded": "Al to 3 Ru; O to 1 Ru; H to 1 Ru (×2)"}, "after": {"eV_against_the_top_on_the_structures_mesh": -0.04, "parting_Al1–H17_Å": 2.8, "bonded": "Al to 3 Ru; O to 1 Ru; H to 1 Ru; H to 3 Ru"}}, "at_the_top": {"bonds_to_the_slab_Å": {"Al1–Ru(s)": [2.43, 2.48, 2.91], "O15–Ru(s)": [2.33], "H16–Ru(s)": [1.7], "H17–Ru(s)": [1.69]}, "own_bonds_Å": {"C2–C6": 1.5, "Al1–O7": 1.8, "C6–O7": 1.3, "C6–C8": 1.4, "C8–C10": 1.4, "C10–C11": 1.48, "Al1–O15": 1.86, "C10–O15": 1.3, "Al1–H16": 1.87}, "bader_charge_e": 0.57, "bader_charges_e": {"Al1": 2.21, "C2": 0.03, "C6": 0.71, "O7": -1.31, "C8": -0.03, "C10": 0.69, "C11": 0.0, "O15": -1.29}, "work_function_eV": {"clean": 5.3, "with_it": 3.5}, "d_band_centre_of_the_bonded_atoms_when_clean_eV": -1.46, "largest_move_of_a_slab_atom_Å": 0.1, "wavenumbers_cm-1": "383i 31 50 55 105 107 119 157 158 167 219 256 262 274 342 382 394 421 517 522 618 630 692 784 839 932 942 990 1005 1012 1014 1174 1281 1321 1345 1353 1389 1408 1417 1421 1476 1526 1642 1651 2813 2932 2953 3006 3043 3059 3121", "structure_Å": "Al1 0.00 0.00 2.02; C2 -0.77 -0.38 6.04; H3 0.12 -0.97 6.33; H4 -1.59 -1.10 5.89; H5 -1.03 0.31 6.84; C6 -0.50 0.31 4.74; O7 -0.19 -0.48 3.75; C8 -0.58 1.71 4.64; H9 -0.86 2.27 5.53; C10 -0.32 2.44 3.47; C11 -0.45 3.91 3.40; H12 -0.65 4.36 4.38; H13 -1.28 4.17 2.71; H14 0.46 4.35 2.95; O15 0.02 1.83 2.37; H16 1.83 -0.26 1.72; H17 -2.19 0.24 1.42; Ru(s) -1.37 -0.31 0.04; Ru(s) 1.48 -0.30 0.06; Ru(s) 0.06 2.14 0.05"}}, "notes": ["No barrier was sought between the gas and its adsorbed state."], "run_times": ["a search for a fragment's poses with the learned potential PET-MAD (81 atoms): 1,104 s on 16 vCPUs (Intel Xeon).", "a search for a step's saddles with the learned potential PET-MAD (81 atoms): 1,632 s on 16 vCPUs (Intel Xeon).", "rev-vdW-DF2 search for a saddle and its ends in our DFT code, with the learned potential PET-MAD choosing the steps (81 atoms): 1,321 s on 16 vCPUs (Intel Xeon).", "rev-vdW-DF2 relaxation of a slab in our DFT code (64 atoms): 29 s on 16 vCPUs (AMD EPYC).", "rev-vdW-DF2 single point on a slab in our DFT code, with a search for lower electronic states, 3 runs (64 to 81 atoms): 17 to 914 s each on 16 vCPUs (AMD EPYC, Intel Xeon).", "r²SCAN+rVV10 single point on a slab in our DFT code, with a search for lower electronic states, 2 runs (64 to 81 atoms): 195 to 397 s each on 16 vCPUs (AMD EPYC, Intel Xeon).", "optB88-vdW single point on a slab in our DFT code, with a search for lower electronic states, 2 runs (64 to 81 atoms): 38 to 172 s each on 16 vCPUs (AMD EPYC, Intel Xeon).", "RPBE single point on a slab in our DFT code, with a search for lower electronic states, 2 runs (64 to 81 atoms): 31 to 42 s each on 16 vCPUs (AMD EPYC).", "searches for saddles and their ends with a learned potential, and not DFT (81 atoms): 45 s on one shared H100.", "rev-vdW-DF2 force constants of an adsorbate by finite differences in our DFT code, 3 runs (81 atoms): 488 to 724 s each on 16 vCPUs (AMD EPYC)."]}